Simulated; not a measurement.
{"fragment": "CH3", "formula": "CH3", "covered_by": "Si*, 21 in the cell, or 16.9 a nm²", "face": "tetragonal MoSi₂(112)", "about": "Part of a network of reactions for the thermal atomic layer deposition of MoSi2 on itself. The slab was cut from the crystal at rev-vdW-DF2's lattice (a = 3.215, c = 7.867 Å), and is 8.3 Å thick, with its lowest 57% of atoms held and Si outermost. In rev-vdW-DF2 it had the lowest surface energy of 19 endings of 9 low-index faces that aren't polar, each in its smallest cell, at chemical potentials midway between those of the film's equilibria with its two neighbouring solids. In rev-vdW-DF2's tests of this slab with Cl, CO and an adatom, a finer k-mesh than the energies' moved an energy of adsorption by up to 0.02 eV (1.8%), a wider cell (where the site was the same) by 0.03 eV (2.3%), and more held layers by 0.09 eV (7.4%), where the percentages are of those energies' mean size. Its outer atoms shift off their symmetric places, in patterns that lie within 0.02 eV a cell of one another. The film is taken to be this form of the crystal, though it may grow in another, or be amorphous.", "method": "Plane-wave PAW DFT in our DFT code. rev-vdW-DF2 made the structures and vibrations, from starts that learned potentials proposed, and r²SCAN+rVV10, optB88-vdW and RPBE are single points on those structures. optB88-vdW is close kin to rev-vdW-DF2, so their agreement shows little. RPBE has no dispersion, so it binds large fragments too weakly, to the slab and to each other. A star marks what is adsorbed. Energies are electronic, with no zero-point energy unless they say so. PET-MAD ran with D3 dispersion. The slab is Mo24Si60, with its lowest 48 atoms held, in a cell of 1.24 nm² by 27.5 Å, with a dipole correction. Its k-mesh is 2×2 shifted for structures and 3×3 for energies, which are extrapolated from a Gaussian smearing of 0.2 eV. Each energy had a search for lower electronic states. rev-vdW-DF2's also tested for a magnet, and the other methods have spin only where it found one. In a bond or a structure the slab's atoms are marked (s) and the layer's (l), and z is from the slab's highest atom under the layer alone. Atoms count as bonded within 1.22 times the sum of their covalent radii plus 0.1 Å, and hollows of different stacking aren't told apart. Wavenumbers are with the slab held still, so by the reduced mass the stretch of a bond to one of its atoms is too low, by up to about half where that atom is much the lighter. The layer is held still too, so the stretch of a heavy atom's bond to one of its light atoms can be several times too low. The layer serves as the surface. Its atoms stay near their places in the lowest arrangement found in which all touch the slab, and none of the slab's moves by over about 1.8 Å. Each energy is taken against that layer alone. Whatever the equation names is added to the whole layer. Whether such a layer would form, or last at a process's temperature, isn't tested here.", "the_layer_alone_in_rev-vdW-DF2": {"copies_by_their_bonds": {"Si to 1 Si": 10, "Si to 1 Mo and 2 Si": 5, "Si to 1 Mo and 3 Si": 2, "no bond to the slab": 2, "Si to 1 Mo and 1 Si": 1, "Si to 1 Mo and 4 Si": 1}, "contacts_of_bonding_length_between_copies": {"Si–Si": 33}, "it_rebuilds_the_face": "It moves atoms of the slab by up to about 1.6 Å."}, "known_errors": ["Against 9 binding energies of H, O and small molecules on Ru, Rh and Ir, derived from measurements, the mean absolute error was 0.33 eV (29% of the mean size) in rev-vdW-DF2, 0.49 (43%) in r²SCAN+rVV10, 0.33 (29%) in optB88-vdW and 0.29 (25%) in RPBE. In rev-vdW-DF2, all of them were too strong. RPBE's error is mostly that of NH₃ and two alkanes, which it binds too weakly or not at all. In rev-vdW-DF2, 7 differences between them of over 0.2 eV (0.61 on average) were 25% off, and 100% had the right sign. So rev-vdW-DF2 missed our pass mark (0.2 eV and 25%, with differences under 50% off and 85% right in sign). Trends between faces are barely tested. No measured case had a halogen, a precursor or a large ligand, or was on Mo or a compound.", "That check is of clean faces. Among spectators only two values were checked, water's binding among O on Ru and CO's barrier to burning among O on Rh (with 0.44 of a layer, against the measured 0.5), and the mean absolute error was 0.18 eV (20% of the mean size) in rev-vdW-DF2, 0.33 (37%) in r²SCAN+rVV10, 0.18 (21%) in optB88-vdW and 0.27 (30%) in RPBE. These are too few for a pass.", "A lower arrangement may exist. A fragment that is no step's reactant has seldom had such a start.", "Of 161 random states and tops on covered faces, a search twice as long from another seed found one lower by over 0.1 eV for 29 (18%), by 1.12 eV at most, and only a higher one for 25. It found one for 1 of the 2 that had none.", "In 14 random cases with no spin in the narrower cells, VASP's r²SCAN+rVV10 gave the saddles' heights over their two ends within 0.008 eV of this program's on average (1.0% of their mean size), and 0.04 eV at worst."], "search": "The learned potential PET-MAD relaxed 32 starts, and then 16 changes to the lowest. Another learned potential relaxed the lowest again, with more starts. DFT relaxed 2 of the proposed structures.", "reaction": "CH3(g) → CH3*", "its_energy_eV": {"covered": {"rev-vdW-DF2": -2.98, "r²SCAN+rVV10": -2.96, "optB88-vdW": -2.98, "RPBE": -2.63, "range": "0.35 eV, 12% of their mean size (0.02 eV without RPBE)", "signs": "agree"}, "clean": {"rev-vdW-DF2": -2.84, "r²SCAN+rVV10": -2.8, "optB88-vdW": -2.82, "RPBE": -2.48}}, "rise_from_the_clean_face_eV": {"rev-vdW-DF2": -0.14, "r²SCAN+rVV10": -0.16, "optB88-vdW": -0.16, "RPBE": -0.14, "range": "0.02 eV, 13% of their mean size (0.02 eV without RPBE)", "signs": "agree"}, "in_rev-vdW-DF2": {"bonded": "C to 1 Si", "bonded_on_the_clean_face": "C to 1 Si", "bonds_to_the_slab_Å": {"C1–Si(l)": [1.89]}, "own_bonds_Å": {"C1–H2": 1.1, "C1–H3": 1.1, "C1–H4": 1.1}, "bader_charge_e": -0.64, "bader_charges_e": {"C1": -0.7, "H2": 0.02, "H3": 0.02, "H4": 0.02}, "work_function_eV": {"the_layer_alone": 4.62, "with_it": 4.19}, "structure_Å": "C1 0.00 0.00 5.01; H2 0.73 0.80 5.21; H3 -0.93 0.23 5.54; H4 0.41 -0.94 5.40; Si(l) -0.29 -0.13 3.14"}, "doubts": ["Some of these results are doubtful; see the notes after them."], "notes_on_the_results": {"doubts": ["CH3* moves distant atoms of the slab or the layer by up to 0.58 Å, so its energy may include a change of the face itself."]}, "run_times": ["a search for a fragment's layers with the learned potential PET-MAD (113 atoms): 2,237 s on 16 vCPUs (AMD EPYC).", "anneals by molecular dynamics, and relaxations with a learned potential, and not DFT (105 atoms): 147 s on one shared H100.", "relaxations with a learned potential, and not DFT, 2 runs (105 to 109 atoms): 1 to 13 s each on one shared H100.", "rev-vdW-DF2 relaxation of a slab in our DFT code, 7 runs (105 to 109 atoms): 83 to 391 s each on 16 vCPUs (AMD EPYC, Intel Xeon).", "rev-vdW-DF2 single point on a slab in our DFT code, with a search for lower electronic states, 6 runs (105 to 109 atoms): 18 to 1,141 s each on 16 vCPUs (AMD EPYC, Intel Xeon).", "a search for a fragment's poses with the learned potential PET-MAD (109 atoms): 230 s on 16 vCPUs (AMD EPYC).", "r²SCAN+rVV10 single point on a slab in our DFT code, with a search for lower electronic states, 3 runs (105 to 109 atoms): 304 to 404 s each on 16 vCPUs (Intel Xeon).", "optB88-vdW single point on a slab in our DFT code, with a search for lower electronic states, 3 runs (105 to 109 atoms): 37 to 69 s each on 16 vCPUs (AMD EPYC).", "RPBE single point on a slab in our DFT code, with a search for lower electronic states, 3 runs (105 to 109 atoms): 45 to 93 s each on 16 vCPUs (AMD EPYC, Intel Xeon).", "rev-vdW-DF2 force constants of an adsorbate by finite differences in our DFT code (109 atoms): 774 s on 16 vCPUs (Intel Xeon)."]}